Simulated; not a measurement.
{"formula": "MgHg3Se4", "space_group": "P-43m", "property": "point defect", "of": {"defect": "interstitial Se"}, "method": {"name": "HSE06 supercell at one k-point, with the atoms held where r²SCAN+rVV10 left them after a search in PBEsol, and corrected for its size", "program": "VASP 6.6.1, with our DFT code for the band gap and the permittivities, and pydefect 0.10.1 for the correction"}, "notes": ["Charges from +4 to −2 were calculated, in a supercell of 48 atoms whose images lie 10.5 Å apart. There, at one mean-value k-point, away from Γ, VASP relaxed 23 defect structures with PBEsol, and then, with r²SCAN+rVV10, the best at each charge that the defect held. A relaxation stops, often at its first step in the second functional, once it is predicted to gain under 4 meV more in the first or 8 meV in the second, and that gain is counted. One that runs out of steps may have up to 50 meV left. The size correction (after Kumagai and Oba) uses a static permittivity of 18.2, from our DFT code's perturbation theory with r²SCAN. That functional gives this crystal a direct gap of only 0.33 eV, so the permittivity is a rough one, from a coarse k-mesh that avoids the points of high symmetry.", "Only its likeliest places were calculated, so a lower one may have been missed. Only the nearest neighbours are listed, so longer bonds may be left out.", "The remaining notes are on the crystal's structure and ground state.", "The ground state's two gaps alone don't show whether spin–orbit coupling has inverted the bands."], "caution": "Some of these results are doubtful; see the notes after them.", "values": {"host_band_gap_eV": 0.77, "stable_charges": [4, 2, 0], "further_charges_may_be_stable": true, "transition_levels": [{"charges": "+4/+2", "above_valence_band_eV": 0.13, "below_conduction_band_eV": 0.64}, {"charges": "+2/0", "above_valence_band_eV": 0.36, "below_conduction_band_eV": 0.4}]}, "structure": {"cell": {"a": 6.089}, "sites": [["Mg", "1a", 0, 0, 0], ["Hg", "3c", 0, 0.5, 0.5], ["Se", "4e", 0.2437, 0.2437, 0.2437]], "relaxed_in": "r²SCAN+rVV10", "starting_structure": "a calculated one, made by putting other elements into a structure from the Materials Project or the Crystallography Open Database and relaxing it with the learned potential PET-OMat"}, "ground_state": {"method": "r²SCAN+rVV10", "program": "our DFT code", "energy_above_hull_meV_per_atom": 37, "magnetic_order": "none"}, "notes_on_the_results": {"notes": ["VASP then ran HSE06 on five of the defect's structures and on the perfect cell, with the atoms held. Those are the states that were stable in r²SCAN or might become so, and the hybrid hasn't tested any other charge. The valence-band top is the perfect cell's highest level, moved by r²SCAN's step from its k-point to the true top, and the gap of 0.8 eV is HSE06's by our DFT code. These values leave out spin–orbit coupling, which narrows the ground state's gap by 0.10 eV.", "As the Fermi level rises through the gap, the defect's charge goes from +4 to +2, then 0. (+4/+2) lies 0.13 eV above the valence-band top and 0.64 eV below the conduction-band bottom. It takes more than one electron at once, but there the charge +3 lies 0.08 eV higher, so near that a negative U isn't shown. (+2/0) lies 0.36 eV above the valence-band top and 0.40 eV below the conduction-band bottom. It takes more than one electron at once, but there the charge +1 lies 0.02 eV higher, so near that a negative U isn't shown. No negative state was found to be stable in the gap.", "Counting from the valence-band top, the study from r²SCAN+rVV10's energies, in the same gap, has (+4/+2) at 0.09 eV; (+2/+1) at 0.27 eV; (+1/0) at 0.30 eV.", "At a charge of 0, it has 1 Se at 2.40 Å, 1 Hg at 2.60 Å and 1 Mg at 2.64 Å, and one Se atom has moved 1.1 Å away from it. At a charge of +2, it has 3 Se at 2.56 to 2.59 Å, 1 Mg at 2.85 Å and 2 Hg at 3.04 to 3.06 Å. At a charge of +4, it has 3 Se at 2.33 to 2.42 Å, and 2 Hg atoms have moved 1.1 to 1.2 Å away from it.", "That near the valence-band top, and at so high a charge, (+4/+2) may not lie in the gap at all, given the error of the correction for the cell's size. The search stops at a charge of +4, though the defect has more electrons to lose. So a level may be missing where the Fermi level is low.", "Another form of this crystal is 1 meV per atom lower, so this one may be unstable to a distortion that this supercell can't hold.", "The remaining notes are on the crystal's structure and ground state.", "In r²SCAN+rVV10, a gap as narrow as this crystal's is often half the real one, or less."], "on_the_method": {"known_error": "This sort of defect wasn't checked systematically, but donors' levels deeper than 0.1 eV were 0.3 eV from measured ones on average, and anion vacancies' 0.5 eV."}}, "run_times": {"this_property": ["Our DFT code, r²SCAN single point, 2 runs (8 atoms): 5 s (54 k-points) and 7 s (256 k-points) on 4 vCPUs (AMD EPYC).", "Our DFT code, r²SCAN single point with band energies, 3 runs (8 atoms, 5×5×5 k-mesh): from 6 s (bands at 2 k-points) to 10 s (bands at 36 k-points) on 4 vCPUs (AMD EPYC), summing to 25 s.", "Our DFT code, HSE06 single point with band energies (8 atoms, 5×5×5 k-mesh, bands at 1 k-point): 47 s on 16 vCPUs (AMD EPYC).", "Our DFT code, r²SCAN single point with band energies (8 atoms, 5×5×5 k-mesh, bands at 4 k-points): 7 s on 4 vCPUs (AMD EPYC).", "Our DFT code, r²SCAN DFPT permittivity and Born charges with their ground state (8 atoms, 32 k-points): 3.6 min on 4 vCPUs (AMD EPYC).", "Our DFT code, r²SCAN DFPT Γ-point phonons with their ground state (8 atoms, 32 k-points): 11 min on 4 vCPUs (AMD EPYC).", "pydefect, finite-size charge corrections, 28 runs: 2 to 4 s each on 4 vCPUs (AMD EPYC), summing to 75 s.", "Its runs, timed or not, include those on the perfect crystal, and the semilocal search for the defect's structures."]}}